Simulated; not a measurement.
{"formula": "Ir2S2BrCl", "space_group": "Pmm2", "property": "band gap", "method": {"name": "HSE06, without phonons or spin–orbit coupling, but for the values that name the coupling", "program": "dft", "known_error": "We have no test on such crystals, and in our tests on nine compounds of Pd, Pt or Ir without moments, none an oxide, fluoride or chloride, HSE06 missed the measured gap by 0.3 eV on average, either way."}, "notes": ["In our tests on eight semiconductors of Ru or Ir, HSE06's gaps were 0.3 eV wider than measured on average, and r²SCAN's were the nearer in six.", "HSE06's band edges were sought on its k-mesh, at points where the ground state's bands lie at or near their edges, and where its own levels pointed to a narrower gap. So a place that symmetry doesn't fix is usually taken from those bands, and is only rough.", "The change that spin–orbit coupling makes to the gap is from HSE06 made self-consistent with it.", "Coordinates of k are in the reciprocal axes of the conventional cell.", "The remaining notes are on the crystal's structure and ground state.", "The ground state's two gaps alone don't show whether spin–orbit coupling has inverted the bands."], "caution": "The crystal's structure or ground state is in some doubt; see the notes after the results.", "values": {"band_gap_eV": 1.15, "gap_type": "indirect, but nearly direct", "valence_top_at": "zone-boundary point k = (0, 0, 0.5)", "conduction_bottom_at": "near k = (0.37, 0, 0.4)", "least_direct_gap_eV": 1.17, "least_direct_gap_at": "zone-boundary point k = (0, 0, 0.5)", "band_gap_with_spin_orbit_eV": 1.26, "gap_type_with_spin_orbit": "indirect", "least_direct_gap_with_spin_orbit_eV": 1.33}, "structure": {"cell": {"a": 3.558, "b": 4.608, "c": 7.635}, "sites": [["Ir", "1a", 0, 0, 0], ["Ir", "1d", 0.5, 0.5, 0.266], ["S", "1b", 0, 0.5, 0.0692], ["S", "1c", 0.5, 0, 0.1961], ["Br", "1b", 0, 0.5, 0.5032], ["Cl", "1c", 0.5, 0, 0.7837]], "relaxed_in": "r²SCAN+rVV10", "starting_structure": "a calculated one, made by putting other elements into a structure from the Materials Project or the Crystallography Open Database and relaxing it with the learned potential PET-OMat"}, "ground_state": {"method": "r²SCAN+rVV10", "program": "dft", "energy_above_hull_meV_per_atom": 22, "band_gap_eV": 0.32, "band_gap_with_spin_orbit_eV": 0.42, "magnetic_order": "none"}, "notes_on_the_results": {"notes": ["The remaining notes are on the crystal's structure and ground state.", "The crystal's relaxation moved far from the starting structure."]}, "run_times": {"this_property": ["HSE06 single point with band energies (6 atoms, 120 k-points, bands at 1 k-point): 13 s on 16 vCPUs (AMD EPYC).", "HSE06+SOC single point with band energies (6 atoms, 120 k-points, bands at 2 k-points): 3.1 min on 16 vCPUs (Intel Xeon).", "Together these used 53 vCPU-minutes."]}}